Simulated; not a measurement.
{"formula": "EuNi2Ga3", "space_group": "Cmcm", "property": "relaxed structure and formation energy", "method": {"name": "r²SCAN", "program": "dft", "known_error": "On alloys and other crystals with few anions or none in our tests, it missed measured formation enthalpies by 0.05 eV per atom and volumes by 1.5% on average. Its competing phases and elements may have used one too. Put on one zero, their energies agreed within 0.13 meV per atom in nine of ten, but about one magnetic run in fifty ended in another state."}, "notes": ["A learned potential took the relaxation's first steps, and DFT finished it. No distortion of lower symmetry was looked for, except any that an order of spins or orbitals brings, so the crystal may be unstable against one.", "The hull is built from a list of measured and predicted phases of these elements, in the same method. Most of those were relaxed by a learned potential and then loosely by DFT, which in a few left the potential's cell as it was.", "In our tests the cohesive energies of 22 transition metals missed by 0.4 eV per atom on average, and a compound carries its elements' errors in proportion.", "The states at the Fermi level are averaged over about 0.1 eV.", "A label such as Ga1 counts that element's sites, in the structure's order.", "r²SCAN puts Eu's filled 4f levels too high, which narrows the gap of a compound of divalent Eu or closes it, and its volume can be 5% too small.", "r²SCAN can choose the wrong magnetic order in a metal."], "values": {"formation_energy_eV_per_atom": -0.554, "energy_above_hull_meV_per_atom": 0, "cohesive_energy_eV_per_atom": 3.89, "band_gap_eV": 0.0, "states_at_fermi_level_per_eV_per_atom": 0.59, "unenhanced_sommerfeld_coefficient_mJ_per_K2_per_mol_of_atoms": 1.4, "density_g_per_cm3": 8.06, "volume_Å3_per_atom": 16.44, "magnetic_order": "antiferromagnetic", "kind_of_order_is_decided_in_this_method": true, "net_moment_μB_per_formula_unit": 0.0, "dimensions_of_bonding": 3, "is_polar": false, "nearest_neighbours_Å": {"Ni–Ga": 2.37, "Eu–Ga": 3.14}, "neighbours": {"Eu": "11 Ga at 3.14 to 3.50 Å, 4 Ni at 3.45 Å and 2 Eu at 3.50 Å", "Ni": "6 Ga (2 at 2.37, 2 at 2.45 and 2 at 2.51 Å), 2 Ni at 2.55 Å and 2 Eu at 3.45 Å", "Ga1": "4 Ni at 2.45 Å, 4 Ga (2 at 2.56 and 2 at 2.72 Å) and 3 Eu (1 at 3.14 and 2 at 3.36 Å)", "Ga2": "4 Ni (2 at 2.37 and 2 at 2.51 Å), 3 Ga (1 at 2.56 and 2 at 2.83 Å) and 4 Eu (1 at 3.22, 2 at 3.24 and 1 at 3.50 Å)"}, "lowest_mixture_of_other_formulas": [{"formula": "EuNiGa3", "space_group": "Cmcm", "share_of_atoms": 0.591, "formation_energy_eV_per_atom": -0.558, "structure_is_by_analogy": true}, {"formula": "EuNi3Ga2", "space_group": "P6/mmm", "share_of_atoms": 0.29, "formation_energy_eV_per_atom": -0.459, "structure_is_from": "OQMD"}, {"formula": "Ni13Ga9", "space_group": "C2/m", "share_of_atoms": 0.118, "formation_energy_eV_per_atom": -0.376, "structure_is_from": "the Materials Project"}], "energy_above_that_mixture_meV_per_atom": -46}, "structure": {"cell": {"a": 10.007, "b": 7.738, "c": 5.094}, "sites": [["Eu", "4c", 0, 0.1555, 0.25], ["Ni", "8e", 0.2965, 0, 0], ["Ga", "4c", 0, 0.5612, 0.25], ["Ga", "8g", 0.193, 0.779, 0.25]], "relaxed_in": "r²SCAN", "before_relaxation": {"source": "a calculated one from the Materials Project", "space_group": "Cmcm", "cell": {"a": 10.009, "b": 7.758, "c": 5.091}, "sites": [["Eu", "4c", 0, 0.155, 0.25], ["Ni", "8e", 0.2963, 0, 0], ["Ga", "4c", 0, 0.5608, 0.25], ["Ga", "8g", 0.1935, 0.7785, 0.25]]}}, "notes_on_the_results": {"notes": ["The formation energy is relative to distorted bcc Eu (antiferromagnetic in r²SCAN), ferromagnetic fcc Ni and α-Ga.", "Learned potentials relaxed some other structures of this formula and put them higher, and DFT didn't calculate them. The nearest is in space group P6/mmm, and is estimated to lie about 60 meV per atom higher.", "The relaxed crystal is itself among the listed phases, one from the Materials Project, and the Materials Project or the COD lists a sample in its space group."]}, "run_times": {"relaxation_and_ground_state": ["r²SCAN single point (12 atoms, 54 k-points, spin-polarised): 15 s on 4 vCPUs (AMD EPYC).", "r²SCAN single point, 14 runs (spin-polarised): from 10 s (12 atoms, 240 k-points, light settings) to 52 s (24 atoms, 240 k-points) on 16 vCPUs (AMD EPYC), summing to 6.2 min.", "r²SCAN relaxation (12 atoms, 192 k-points, spin-polarised, 5 steps): 20 s on 16 vCPUs (AMD EPYC).", "r²SCAN single point with band energies (24 atoms, 240 k-points, bands at 135 k-points, spin-polarised): 2.0 min on 16 vCPUs (AMD EPYC).", "Together these used 2.3 vCPU-hours."]}}